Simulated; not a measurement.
{"formula": "AgAlO2", "space_group": "P6_3/mmc", "property": "surface energy and band edges", "of": {"face": "(2 0 -2 1)", "terminations": ["O (out of AgO), with Ag (out of AgO) at 0.21 Å, O at 0.43 Å, Al at 0.73 Å and AgO at 1.24 Å beneath it as cut", "O, with O (out of AgO) at 0.81 Å, Al at 0.92 Å, Ag (out of AgO) at 1.03 Å and O at 1.24 Å beneath it as cut"]}, "method": {"name": "r²SCAN on a slab, with HSE06 for the band edges that are marked so", "program": "dft", "known_error": "We haven't tested such a face's values against measurement."}, "notes": ["The surface stress is rough: in our test on one face of a metal, it went from 0.8 to 1.9 N/m with the mesh and the thickness.", "The cut isn't flat, but goes round some atoms.", "The cut breaks 11.3 Ag–Ag (2.88 Å), 11.3 Al–O (1.92 Å) and 1.4 Ag–O (2.11 Å) bonds per nm², for the two new faces together.", "The Ag–Ag pairs were taken for bonds by their distances alone. Here those atoms are at most weakly bonded to each other, so those pairs are better read as contacts.", "The slab's two sides differ, so its energy and stress are their means, and any pair of numbers is in the order of the terminations.", "The slab is bare and stoichiometric. A learned potential (PET-OMat) chose its cut and starting positions, from which r²SCAN relaxed it, with its middle held. A reconstruction may have been missed.", "The remaining notes are on the crystal's structure and ground state.", "r²SCAN puts Cu's and Ag's filled d levels too high, so such a compound's gap is typically 0.8 to 1.5 eV too narrow, and can close."], "caution": "Some of these results are doubtful; see the notes after them.", "values": {"mean_surface_energy_J_per_m2": 1.26, "ionisation_energy_eV": null, "electron_affinity_eV": null, "mean_tensile_surface_stress_averaged_over_directions_N_per_m": 1.8, "outer_atoms_move_out_from_slab_middle_A": [{"O": -0.07}, {"O": -0.03}]}, "structure": {"cell": {"a": 2.88, "c": 12.26}, "sites": [["Ag", "2c", "1/3", "2/3", 0.25], ["Al", "2a", 0, 0, 0], ["O", "4f", "1/3", "2/3", 0.0779]], "relaxed_in": "r²SCAN", "starting_structure": "a measured one from the Crystallography Open Database", "slab": {"atoms": 112, "thickness_A": 17.4, "surface_cell": {"a": 2.88, "b": 24.69, "gamma": 86.7}}}, "ground_state": {"method": "r²SCAN", "program": "dft", "energy_above_hull_meV_per_atom": 0, "magnetic_order": "none"}, "notes_on_the_results": {"notes": ["Once relaxed, the slab seems to have an electric field inside, which tilts its levels from one face to the other. So its levels are unreliable, and aren't given as values.", "The slab has no gap, because its faces have states of their own or charge passes between them. Moments or a larger reconstruction could open a gap and lower the energy."]}, "run_times": {"this_property": ["The learned potential PET-OMat, first guess at the structure, which DFT may not use (8 atoms): 9 s on 4 vCPUs (AMD EPYC).", "The learned potential PET-OMat, screening and relaxations of candidate slabs, 4 runs (at most 128 atoms): from 52 s (1 face) to 4.7 min (13 faces) on 16 vCPUs, summing to 8.9 min.", "r²SCAN relaxation in a fixed cell, 7 runs (cell with vacuum): from 17 s (40 atoms, 12 k-points, 4 steps) to 4.8 min (112 atoms, 26 k-points, 6 steps) on 16 vCPUs, summing to 11 min.", "r²SCAN single point, 8 runs: from 7 s (8 atoms, 140 k-points) to 80 s (8 atoms, 3,021 k-points) on 4 vCPUs (AMD EPYC), summing to 3.7 min.", "r²SCAN single point, 11 runs (cell with vacuum): from 17 s (88 atoms, 2 k-points) to 6.8 min (112 atoms, 57 k-points) on 16 vCPUs (AMD EPYC), summing to 23 min.", "r²SCAN single point with band energies, 2 runs (cell with vacuum): 45 s (64 atoms, 14 k-points, bands at 27 k-points) and 1.7 min (136 atoms, 6 k-points, bands at 14 k-points) on 16 vCPUs (AMD EPYC).", "r²SCAN single point with band energies, 2 runs (8 atoms, bands at 1 k-point): 4 s (98 k-points) and 5 s (128 k-points) on 4 vCPUs (AMD EPYC).", "HSE06 single point with band energies (8 atoms, 128 k-points, bands at 2 k-points): 10 s on 16 vCPUs (AMD EPYC).", "HSE06 single point, 3 runs (cell with vacuum): from 2.1 min (40 atoms, 5 k-points) to 44 min (72 atoms, 7 k-points) on 16 vCPUs (AMD EPYC), summing to 68 min.", "Together these used 30 vCPU-hours.", "These runs were for 4 cuts of its faces together."]}}